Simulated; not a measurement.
{"formula": "GdErO2Br2", "space_group": "P4mm", "property": "effective masses", "method": {"name": "r²SCAN+rVV10 without spin–orbit coupling or phonons, as the bare bands' conductivity masses, averaged over each edge's carriers at 300 K", "program": "Our DFT code and BoltzTraP2 26.3.1"}, "notes": ["A carrier's mass is the harmonic mean over directions.", "The distance to the next band is the least at one k-point, among the states within 0.1 eV of the edge.", "Spin–orbit coupling on its heavy atoms can change the masses markedly.", "Real 4f levels, which are left out, can lie within the gap, and then take the place of a band edge.", "The moments are held in their order, which a real crystal may have lost at 300 K. Another order, even of nearly the same energy, can halve or double a heavy mass.", "Values are capped at 50 mₑ. A heavier mass is only rough, and the interpolation's noise can make it far too light.", "The remaining notes are on the crystal's structure and ground state.", "Er is calculated as trivalent, with its 4f electrons held in the core, so their moment and levels are left out. Its PAW file is pslibrary's, regenerated with an added f projector that was set by agreement with VASP.", "The gap in r²SCAN+rVV10 is usually too narrow, but the 4f levels that are left out, above all Pr's and Tb's, can really lie inside a wide gap, and make the real one narrower still.", "r²SCAN+rVV10 can choose the wrong magnetic order, or give one to a crystal that really has none."], "caution": "Some of these results are doubtful; see the notes after them.", "values": {"electron_mass_mₑ": 45, "electron_masses_by_direction_mₑ": {"in the ab plane": 40, "along c": "over 50"}, "electron_density_of_states_mass_mₑ": 23, "effective_density_of_conduction_states_at_300_K_per_cm3": 2.8e+21, "distance_to_the_next_conduction_band_of_its_spin_eV": 0.0, "hole_mass_mₑ": 1.7, "hole_masses_by_direction_mₑ": {"in the ab plane": 2.2, "along c": 1.2}, "hole_density_of_states_mass_mₑ": 1.8, "effective_density_of_valence_states_at_300_K_per_cm3": 6.2e+19, "distance_to_the_next_valence_band_of_its_spin_eV": 0.04}, "structure": {"cell": {"a": 3.826, "c": 8.199}, "sites": [["Gd", "1a", 0, 0, 0], ["Er", "1b", 0.5, 0.5, 0.2777], ["O", "2c", 0.5, 0, 0.1452], ["Br", "1a", 0, 0, 0.476], ["Br", "1b", 0.5, 0.5, 0.8044]], "relaxed_in": "r²SCAN+rVV10", "starting_structure": "a calculated one from the Open Quantum Materials Database"}, "ground_state": {"method": "r²SCAN+rVV10", "program": "our DFT code", "energy_above_hull_meV_per_atom": 5, "magnetic_order_without_the_4f_moments_of_Er": "antiferromagnetic"}, "notes_on_the_results": {"notes": ["Electrons: 39.5 mₑ in the ab plane and 64 along c, with a harmonic mean of 45.3. Their density-of-states mass, with all bands and valleys, is 23.1 mₑ. At the edge's own wavevector, the next band of its spin lies 0.06 eV higher. Among the states within 0.1 eV of the edge, that vertical distance falls to zero.", "HSE06 puts a band edge in another valley, so the masses may differ from these.", "The conduction bottom is probably gadolinium's empty 4f level, as it chiefly was in 161 of the 162 similar crystals with such heavy electrons whose edges we analysed. The electrons' masses then depend strongly on where that level falls, and in one repeat a second code's was nearly three times as heavy.", "The magnetic cell is twice as large as the crystal's primitive cell. That folds the bands, so the next band can be the same one, brought from another wavevector."], "on_the_method": {"known_error": "We have no test on magnets or on bands as narrow as its electrons', whose masses depend strongly on the functional, and whose real carriers often hop as small polarons."}}, "run_times": {"this_property": ["Our DFT code, r²SCAN+rVV10 single point with band energies, 6 runs (12 atoms, 150 k-points, spin-polarised): from 18 s (bands at 32 k-points) to 75 s (bands at 320 k-points) on 16 vCPUs (Intel Xeon), summing to 4.0 min.", "BoltzTraP2, band interpolation and Boltzmann transport (12 atoms, 24 bands, 336 irreducible k-points): 20 s on 4 vCPUs (Intel Xeon).", "Together these used 66 vCPU-minutes."]}}